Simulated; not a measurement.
{"formula": "Zn4MnSe5", "space_group": "R3m", "property": "lattice thermal conductivity", "of": {"temperature_K": 300}, "method": {"name": "the phonons' Boltzmann equation with three-phonon, four-phonon and isotope scattering but none by spins, and wave-like tunnelling between branches, on forces from r²SCAN", "program": "The DFT code, phono3py 4.13 and FourPhonon 1.3, with our own scripts for the force constants", "known_error": "In our test of r²SCAN near 300 K on 44 crystals that are bonded in three dimensions, it lay typically 13% above single crystals' measured values and 50% above polycrystals', and one in ten was off by a factor of 2. None of those was a metal or a magnet, or held hydrogen."}, "notes": ["The conductivity is a mean over directions, for the perfect lattice as it is at 0 K, whether or not that survives to this temperature.", "The force constants were fitted to the forces in 36 randomly displaced supercells, with Born charges found by perturbation theory with PBEsol+U, on the crystal as relaxed in that, with a U of 3.9 eV on Mn.", "The strongest bonds set the cubic forces' share, which says little of a loosely held atom.", "The carriers' medians are weighted by the heat that each mode carries, and that of the free path needn't be the product of the other two. These medians follow whichever modes still carry the heat, so more scattering can raise them.", "Branches are counted from the lowest at each wavevector.", "The phonons' mesh has 867 wavevectors, and a listed mode's share of the heat is that of all its equivalent wavevectors together. The modes nearest Γ also stand for the longer waves that the mesh misses, so their shares, and those of the lowest frequencies, depend on the mesh. The four-phonon rates are sampled at random, so the lifetime and share of a mode that is scattered mostly that way can be far off.", "Tunnelling between branches is in the conductivity, and is left out of the shares of the heat and of the medians.", "The crystal is taken as perfectly ordered, and any mixing of its elements on one kind of site, as in a solid solution, would usually lower the conductivity, and greatly if their masses differ widely.", "An element's sites are numbered in the order in which the structure lists them.", "The heat capacity and the diffusivity too are the vibrations' alone.", "Wavevectors q are in the reciprocal axes of the conventional cell.", "The remaining notes are on the crystal's structure and ground state.", "r²SCAN can choose the wrong magnetic order, or give one to a crystal that really has none."], "caution": "The crystal's structure or ground state is in some doubt; see the notes after the results.", "values": {"conductivity_W_per_m_K": 12, "conductivity_by_axis_W_per_m_K": {"a": 13, "b": 13, "c": 9.4}, "isotopically_pure_conductivity_W_per_m_K": 12, "conductivity_in_100_nm_grains_W_per_m_K": 5.7, "conductivity_by_axis_within_one_100_nm_grain_W_per_m_K": {"a": 6.5, "b": 6.5, "c": 4.1}, "frequency_below_which_heat_is_carried_in_100_nm_grains_cm-1": {"50%": 62, "90%": 123}, "percent_of_heat_by_the_lowest_three_branches_in_100_nm_grains": 35, "lattice_thermal_diffusivity_mm2_per_s": 6.8, "isochoric_heat_capacity_MJ_per_m3_K": 1.7, "heat_carriers": {"median_free_path_nm": 110, "median_speed_km_per_s": 2.1, "median_lifetime_ps": 45, "percent_of_heat_capacity_that_carries_half_the_heat": 1.4}, "frequency_below_which_heat_is_carried_cm-1": {"50%": 42, "90%": 96}, "percent_of_heat_by_frequency_cm-1": {"0 to 20": 10, "20 to 40": 37, "40 to 60": 20, "60 to 80": 15, "80 to 100": 9, "100 to 120": 4, "120 to 140": 1, "over 140": 4}, "percent_of_heat_by_branch": {"1": 19, "2": 18, "3": 13, "4": 5, "5": 9, "6": 5, "7 to 30": 30}, "modes_that_carry_the_most_heat": [{"branch": 3, "at": "q = (1/17, 0, 0)", "equivalent_wavevectors": 6, "frequency_cm-1": 25, "speed_km_per_s": 4.5, "lifetime_ps": 160, "percent_of_heat": 5.7}, {"branch": 2, "at": "q = (1/17, 0, 0)", "equivalent_wavevectors": 6, "frequency_cm-1": 13, "speed_km_per_s": 2.3, "lifetime_ps": 370, "percent_of_heat": 3.4}, {"branch": 5, "at": "q = (0, 1/17, 1)", "equivalent_wavevectors": 6, "frequency_cm-1": 39, "speed_km_per_s": 4.1, "lifetime_ps": 92, "percent_of_heat": 2.8}, {"branch": 1, "at": "q = (1/17, 0, 0)", "equivalent_wavevectors": 6, "frequency_cm-1": 11, "speed_km_per_s": 2.1, "lifetime_ps": 330, "percent_of_heat": 2.6}, {"branch": 1, "at": "q = (1/17, 1/17, 1)", "equivalent_wavevectors": 12, "frequency_cm-1": 26, "speed_km_per_s": 2.5, "lifetime_ps": 110, "percent_of_heat": 2.0}, {"branch": 5, "at": "q = (0, 0, 1)", "equivalent_wavevectors": 2, "frequency_cm-1": 33, "speed_km_per_s": 4.7, "lifetime_ps": 91, "percent_of_heat": 1.7}, {"branch": 2, "at": "q = (1/17, 1/17, 1)", "equivalent_wavevectors": 12, "frequency_cm-1": 28, "speed_km_per_s": 2.4, "lifetime_ps": 110, "percent_of_heat": 1.7}, {"branch": 6, "at": "q = (1/17, 1/17, 1)", "equivalent_wavevectors": 12, "frequency_cm-1": 50, "speed_km_per_s": 3.7, "lifetime_ps": 43, "percent_of_heat": 1.6}], "heat_capacity_weighted_anharmonic_linewidth_percent_of_frequency": 1.1, "cubic_forces_at_classical_thermal_displacements_percent_of_harmonic": 22, "four_phonon_percent_of_heat_carrying_phonons_scattering": 18, "tunnelling_percent_of_conductivity": 2}, "structure": {"cell": {"a": 4.022, "c": 49.624}, "sites": [["Zn", "3a", 0, 0, 0], ["Zn", "3a", 0, 0, 0.1972], ["Zn", "3a", 0, 0, 0.399], ["Zn", "3a", 0, 0, 0.7981], ["Mn", "3a", 0, 0, 0.5983], ["Se", "3a", 0, 0, 0.1477], ["Se", "3a", 0, 0, 0.3496], ["Se", "3a", 0, 0, 0.5471], ["Se", "3a", 0, 0, 0.7487], ["Se", "3a", 0, 0, 0.9505]], "relaxed_in": "r²SCAN", "starting_structure": "a calculated one from the Alexandria database"}, "ground_state": {"method": "r²SCAN", "program": "dft", "energy_above_hull_meV_per_atom": 6, "magnetic_order": "antiferromagnetic"}, "notes_on_the_results": {"notes": ["The forces are those of the antiferromagnetic state that was calculated, at 0 K. Its spins then have less symmetry than the crystal, so the fit averages the force constants over their domains, and misses the harmonic forces by 1.7%. Heat that the spins carry is left out, and so is their scattering of phonons. That scattering would lower the lattice's part, above all where the spins are disordered. In our test at 300 K, MnF₂, MnO and MnTe, and NiO and Fe₂O₃ with a U, came out at 0.7 to 1.4 times their measured conductivities, but Cr₂O₃ at 3.4 times.", "The conductivity would be 24% higher without four-phonon scattering, and 2% lower in the relaxation-time approximation.", "Our own correction for the longest sound waves, which phono3py's mesh samples poorly, gives 10% of the conductivity.", "The grains' walls are taken to scatter every phonon. The conductivity in grains includes 0.16 W/(m K) of tunnelling, which was calculated again with the walls' scattering added to the modes' widths. The values by axis within one grain include tunnelling.", "By the fitted force constants, the lowest optical mode at Γ is 34 cm⁻¹, moving the atoms mostly perpendicular to c, with 53% of its kinetic energy on Se (16% on Se2 and 16% on Se3) and 41% on Zn (15% on Zn2 and 15% on Zn1); and the lowest mode of the waves that double the cell, at q = (0, 0, 3/2), is 17 cm⁻¹, moving the atoms mostly perpendicular to c, with 54% of its kinetic energy on Se (18% on Se4 and 15% on Se1) and 45% on Zn (15% on Zn3 and 13% on Zn4). Under 40 cm⁻¹ the fit can be off by tens of cm⁻¹, and can hide a weak instability. A mode can be low because its atoms are heavy, so these shares needn't show which atom is held most loosely.", "A separate calculation of its harmonic spectrum, by frozen waves, found no imaginary mode at its own wavevectors.", "The remaining notes are on the crystal's structure and ground state.", "A non-collinear magnetic order, of which none was calculated, is likely to be lower.", "In its magnetic order, a distortion shifts atoms by up to 0.02 Å, which is averaged out in the structure that is given.", "Without a U, the gap in r²SCAN of a compound with moments on an open d shell can be several times too narrow."]}, "run_times": {"this_property": ["Drawing of randomly displaced supercells: 3 s on 4 vCPUs (Intel Xeon).", "r²SCAN single point, 40 runs (spin-polarised): from 42 s (120 atoms, 2 k-points) to 22 min (200 atoms, 2×2×2 k-mesh) on 16 vCPUs, summing to 2.4 h.", "PBEsol+U single point, 2 runs (40 atoms, spin-polarised): 33 s (12 k-points) and 45 s (48 k-points) on 16 vCPUs.", "PBEsol+U relaxation (40 atoms, 12 k-points, spin-polarised, 5 steps): 46 s on 16 vCPUs (Intel Xeon).", "PBEsol+U single point with band energies, 2 runs (40 atoms, 48 k-points, spin-polarised): 2.4 min (bands at 30 k-points) and 2.7 min (bands at 5 k-points) on 16 vCPUs (Intel Xeon).", "PBEsol+U DFPT permittivity and Born charges with their ground state (40 atoms, 25 k-points, 128-point k-mesh for the field's response in a reduced basis, spin-polarised): 58 min on 32 vCPUs (Intel Xeon).", "phono3py and FourPhonon, phonon Boltzmann transport with three-phonon scattering and randomly sampled four-phonon processes, after a fit of force constants to given forces (10 atoms, 867 three-phonon q-points): 3.0 min on 16 vCPUs (AMD EPYC).", "Together these used 72 vCPU-hours."]}}